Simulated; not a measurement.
{"formula": "Cd3ZnO4", "space_group": "Pmn2_1", "property": "orbital make-up of the electronic states", "method": {"name": "r²SCAN, with Löwdin's projections of the states", "program": "our DFT code", "known_error": "In our tests on 61 crystals, our DFT code and VASP agreed within 0.05 eV on a centre and 1 point on a share nine times in ten, but another choice of orbitals often changes a share by 10 to 60% of itself, and typically moves a centre by 0.1 eV, or by 0.3 for an early metal's d and 0.7 for a metal's p."}, "notes": ["Our DFT code projects the states on free atoms' orbitals, made orthogonal by Löwdin's method, and our own script averages over energy, so counts and shares are approximate.", "A shell's centre is the mean energy of the middle 80% of its filled states, over all its element's atoms, and its marks are the means around their 10% and 90% points. Its count includes its share of the bonds, so a formally empty shell has one too.", "What a shell has below the lowest energy that is counted, as in the 2s bands of N, O and F, is left out, so its count can be short.", "In our tests against measurement (in arXiv:1505.05245 and arXiv:2007.11150), r²SCAN put the d states of Zn and Cd 1.6 to 3.2 eV too high.", "Energies are from the valence-band top, and states are counted down to −12 eV, or −17 for Cd 4d and Zn 3d. A shell may have gaps between its marks, so its centre is a mean and needn't be a level. Weight in a distant band can pull a mark far out, and the centre too.", "The shares of the highest filled and the lowest empty state are means over any states that are degenerate with them. Those within 0.3 eV can differ, since a flatter band nearby can outweigh that state.", "The remaining notes are on the crystal's structure and ground state.", "The gap of an oxide of Zn, Cd, In or tetravalent Sn in r²SCAN is often half the real one."], "caution": "Some of these results are doubtful; see the notes after them.", "values": {"filled_shells": {"Cd 4d": {"electrons_per_atom": 9.9, "centre_eV": -6.7, "lower_mark_eV": -7.2, "upper_mark_eV": -5.0}, "Zn 3d": {"electrons_per_atom": 9.9, "centre_eV": -4.3, "lower_mark_eV": -5.0, "upper_mark_eV": -1.8}, "O 2p": {"electrons_per_atom": 5.3, "centre_eV": -2.25, "lower_mark_eV": -5.9, "upper_mark_eV": -0.6}}, "shares_within_0.3_eV_of_the_valence_band_top_percent": {"O 2p": 81, "Zn 3d": 9, "Cd 4d": 9, "the rest": 2}, "shares_within_0.3_eV_of_the_conduction_band_bottom_percent": {"O 2p": 16, "Cd 4d": 1, "Zn 3d": 1, "the rest": 82}, "shares_of_the_highest_filled_state_percent": {"O 2p": 81, "Cd 4d": 9, "Zn 3d": 9, "the rest": 1}, "shares_of_the_lowest_empty_state_percent": {"O 2p": 3, "the rest": 97}}, "structure": {"cell": {"a": 7.052, "b": 6.117, "c": 5.57}, "sites": [["Cd", "2a", 0, 0.1581, 0], ["Cd", "4b", 0.2477, 0.3307, 0.498], ["Zn", "2a", 0, 0.8292, 0.4963], ["O", "2a", 0, 0.1361, 0.6028], ["O", "2a", 0, 0.8259, 0.1433], ["O", "4b", 0.233, 0.6771, 0.6003]], "relaxed_in": "r²SCAN", "starting_structure": "a calculated one from the Alexandria database"}, "ground_state": {"method": "r²SCAN", "program": "our DFT code", "energy_above_hull_meV_per_atom": 62, "magnetic_order": "none"}, "notes_on_the_results": {"notes": ["At the conduction-band bottom the band is so light that few k-points lie near it, so the shares within 0.3 eV of it may be off by 10 points.", "The rest of the states lies in shells that aren't named, such as most elements' outer s, or in no orbital, as between the atoms. At the conduction-band bottom it is so large that the named shells are a poor description. Most metals' empty p shells aren't projected on, so their neighbours' counts and shares take in part of that weight."]}, "run_times": {"this_property": ["Our DFT code, r²SCAN single point with density of states (16 atoms, 120 k-points, 720-point k-mesh for the density of states): 48 s on 16 vCPUs (AMD EPYC)."]}}